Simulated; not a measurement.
{"formula": "Zr2Co", "space_group": "I4/mcm", "property": "relaxed structure and ground state", "method": {"name": "vdW-DF2", "program": "VASP 6.6.1", "in_general": "The crystal is relaxed with density functional theory in VASP, a plane-wave PAW code, using vdW-DF2, a nonlocal van der Waals functional, with spin. DFT starts from a learned potential's guess (PET-MAD or PET-OMat) where that lies near the starting structure, and from the starting structure too where the guess goes far. A few collinear magnetic orders are tried wherever a moment survives, and the relaxation keeps the starting symmetry unless such an order lowers it. All this is at 0 K, for perfectly ordered crystals, without zero-point energy, spin–orbit coupling or a Hubbard U. VASP gives the energies, forces and stresses, and our own optimiser moves the atoms and the cell, with the stress corrected for the finite cutoff."}, "values": {"volume_Å3_per_atom": 19.55, "density_g_per_cm3": 6.83, "formation_energy_eV_per_atom": -0.292, "band_gap_eV": 0.0, "magnetic_order": "none"}, "structure": {"cell": {"a": 6.43, "c": 5.674}, "sites": [["Zr", "8h", 0.1724, 0.6724, 0], ["Co", "4a", 0, 0, 0.25]], "relaxed_in": "vdW-DF2", "starting_structure": "a measured one from the Crystallography Open Database", "before_relaxation": {"space_group": "I4/mcm", "cell": {"a": 6.364, "c": 5.518}, "sites": [["Zr", "8h", 0.1704, 0.6704, 0], ["Co", "4a", 0, 0, 0.25]]}}, "measured": ["Measured at an unlisted temperature: a = 6.364 Å and c = 5.518 Å (Havinga et al., Journal of the Less-Common Metals 27, 169, 1972; COD 1524514). The relaxed volume is 5.0% larger. In the measured cell, the relaxed fractional coordinates put every atom within 0.02 Å of its measured place."], "notes_on_the_results": {"notes": ["Relaxed Zr₂Co: space group I4/mcm, 6 atoms in the primitive cell, 19.55 Å³ per atom, 6.83 g/cm³", "Neighbours: Zr has 4 Co at 2.77 Å and 11 Zr at 3.13 to 3.60 Å. Co has 8 Zr at 2.77 Å and 2 Co at 2.84 Å.", "Formation energy: −0.292 eV per atom, from hcp Zr (space group P6_3/mmc) and ferromagnetic hcp Co (space group P6_3/mmc).", "Magnetism: no moments. No lower state came from starting with parallel or opposed spins.", "Band gap (vdW-DF2): none, so it is a metal. The density of states at the Fermi level, averaged over about 0.1 eV, is 1.41 per eV per atom."]}, "run_times": {"this_calculation": ["VASP, vdW-DF2 single point, 12 runs: from 37 s (6 atoms, 45 k-points, spin-polarised, light settings) to 6.3 min (12 atoms, 108 k-points, spin-polarised, light settings) on 16 vCPUs, summing to 29 min.", "The learned potential PET-OMat, finite-difference Hessian to precondition DFT's relaxation (6 atoms): 8 s on 4 vCPUs (AMD EPYC).", "VASP, vdW-DF2 relaxation (6 atoms, 192 k-points, 4 steps): 3.0 min on 16 vCPUs (AMD EPYC).", "VASP, vdW-DF2 single point with band energies (6 atoms, 360 k-points, bands at 94 k-points): 2.1 min on 16 vCPUs (Intel Xeon).", "Together these used 9.0 vCPU-hours."]}}